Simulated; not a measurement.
{"formula": "Rb2PdF6", "space_group": "Fm-3m", "property": "point defect", "of": {"defect": "F vacancy"}, "method": {"name": "HSE06 supercell at one k-point, with the atoms held where r²SCAN left them after a search in PBEsol, and corrected for its size", "program": "VASP 6.6.1, with our DFT code for the band gap and the permittivities, and pydefect 0.10.1 for the correction", "known_error": "Seven anion vacancies' levels were 0.5 eV from measured ones on average."}, "notes": ["Charges from +1 to −1 were calculated, in a supercell of 54 atoms whose images lie 10.5 Å apart. There, at one mean-value k-point, away from Γ, VASP relaxed five defect structures with PBEsol, and then, with r²SCAN, the best at each charge that the defect held. A relaxation stops, often at its first step in the second functional, once it is predicted to gain under 4 meV more in the first or 8 meV in the second, and that gain is counted. One that runs out of steps may have up to 50 meV left. The size correction (after Kumagai and Oba) uses a static permittivity of 4.9.", "The remaining notes are on the crystal's structure and ground state.", "In our tests on compounds of Rh, Ir, Pd, Pt or Au with oxygen or a halogen, the gap in r²SCAN was typically 30 to 50% narrower than HSE06's, which may itself be too wide."], "caution": "Some of these results are doubtful; see the notes after them.", "structure": {"cell": {"a": 8.538}, "sites": [["Rb", "8c", 0.25, 0.25, 0.25], ["Pd", "4a", 0, 0, 0], ["F", "24e", 0.2246, 0, 0]], "relaxed_in": "r²SCAN", "starting_structure": "a calculated one from the Materials Project"}, "values": {"host_band_gap_eV": 4.61, "stable_charges": [1, 0, -1], "transition_levels": [{"charges": "+1/0", "above_valence_band_eV": 1.19, "below_conduction_band_eV": 3.42}, {"charges": "0/-1", "above_valence_band_eV": 4.47, "below_conduction_band_eV": 0.13}]}, "ground_state": {"method": "r²SCAN", "program": "our DFT code", "energy_above_hull_meV_per_atom": 0, "magnetic_order": "none"}, "notes_on_the_results": {"notes": ["VASP then ran HSE06 on three of the defect's structures and on the perfect cell, with the atoms held. Those are the states that were stable in r²SCAN or might become so, and the hybrid hasn't tested any other charge. The valence-band top is the perfect cell's highest level, moved by r²SCAN's step from its k-point to the true top, and the gap of 4.6 eV is HSE06's by our DFT code.", "As the Fermi level rises through the gap, the defect's charge goes from +1 to 0, then −1. (+1/0) lies 1.19 eV above the valence-band top and 3.42 eV below the conduction-band bottom. (0/−1) lies 4.47 eV above the valence-band top and 0.13 eV below the conduction-band bottom.", "Counting from the valence-band top, the study from r²SCAN's energies, in the same gap, has (+1/0) at 1.40 eV; (0/−1) at 4.33 eV.", "At a charge of +1, its nearest Pd (at first 1.92 Å away) moves about 0.05 Å inwards. At a charge of 0, with one unpaired electron and 69% of the atoms' spin on one Pd, its nearest Pd (at first 1.92 Å away) moves about 0.15 Å inwards. At a charge of −1, its nearest Pd (at first 1.92 Å away) moves about 0.3 Å inwards.", "At a charge of −1, HSE06 leaves a force of 1.0 eV/Å, net of any in the perfect cell, on an atom, so that state might gain up to some tenths of an eV by relaxing.", "In the study in r²SCAN, the last electron at a charge of −1 is bound hardly more deeply, if at all, than one that traps itself in the perfect crystal, which gains 1.33 eV with its self-interaction avoided. So it may belong or pass to the host, and that charge may not be stable. In such a compound of Pd, HSE06's gap may be too wide as well as too narrow, and the levels' depths err with it.", "Another form of this crystal is 2 meV per atom lower, so this one may be unstable to a distortion that this supercell can't hold."]}, "run_times": {"this_property": ["Our DFT code, r²SCAN single point (9 atoms, 4×4×4 k-mesh): 6 s on 4 vCPUs (AMD EPYC).", "Our DFT code, HSE06 single point (9 atoms, 4×4×4 k-mesh): 11 s on 16 vCPUs (AMD EPYC).", "Our DFT code, r²SCAN single point with band energies (9 atoms, 5×5×5 k-mesh, bands at 4 k-points): 7 s on 4 vCPUs (AMD EPYC).", "Our DFT code, r²SCAN DFPT Γ-point phonons, permittivity and Born charges with their ground state (9 atoms, 5×5×5 k-mesh, further k-points of its own for the field's response): 17 s on 16 vCPUs (AMD EPYC).", "pydefect, finite-size charge corrections, 6 runs: 2 to 3 s each on 4 vCPUs, summing to 14 s.", "Its runs, timed or not, include those on the perfect crystal, and the semilocal search for the defect's structures."]}}